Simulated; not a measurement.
{"formula": "La2Pd2Zn3", "space_group": "C2/m", "property": "orbital make-up of the electronic states", "method": {"name": "r²SCAN, with Löwdin's projections of the states", "program": "our DFT code", "known_error": "In our tests on 61 crystals, our DFT code and VASP agreed within 0.05 eV on a centre and 1 point on a share nine times in ten, but another choice of orbitals often changes a share by 10 to 60% of itself, and typically moves a centre by 0.1 eV, or by 0.3 for an early metal's d and 0.7 for a metal's p."}, "notes": ["Our DFT code projects the states on free atoms' orbitals, made orthogonal by Löwdin's method, and our own script averages over energy, so counts and shares are approximate.", "A shell's centre is the mean energy of the middle 80% of its filled states, over all its element's atoms, and its marks are the means around their 10% and 90% points. Its count includes its share of the bonds, so a formally empty shell has one too.", "In our tests against measurement (in arXiv:1505.05245 and arXiv:2007.11150), r²SCAN put the d states of Zn and Cd 1.6 to 3.2 eV too high.", "Energies are from the Fermi level, and states are counted down to −12 eV, or −17 for La 5d and Zn 3d. A shell may have gaps between its marks, so its centre is a mean and needn't be a level. Weight in a distant band can pull a mark far out, and the centre too.", "Densities of states are of both spins, and are converged to about 5%, except beside narrow peaks and in dips. Those at the Fermi level are averaged over about 0.1 eV, so beside a steep edge they take in its tail.", "The rest of the states lies in shells that aren't named, such as most elements' outer s, or in no orbital, as between the atoms. Most metals' empty p shells aren't projected on, so their neighbours' counts and shares take in part of that weight.", "The d shell of La is wide enough to take in part of the neighbours' states, so its weight in the filled states and at the Fermi level can be too high.", "The f shell of La is empty in the free atom, so its count is mixed in from other states, and its weight in the filled states and at the Fermi level depends much on the projection."], "values": {"filled_shells": {"La 5d": {"electrons_per_atom": 2.5, "centre_eV": -2.23, "lower_mark_eV": -5.5, "upper_mark_eV": -0.3}, "La 4f": {"electrons_per_atom": 0.2, "centre_eV": -1.93, "lower_mark_eV": -4.6, "upper_mark_eV": -0.2}, "Pd 4d": {"electrons_per_atom": 9.4, "centre_eV": -3.48, "lower_mark_eV": -4.6, "upper_mark_eV": -2.5}, "Zn 3d": {"electrons_per_atom": 10.0, "centre_eV": -7.39, "lower_mark_eV": -7.6, "upper_mark_eV": -7.1}}, "states_at_the_fermi_level_per_eV_per_atom": 0.52, "mean_states_per_eV_per_atom_in_ranges_from_the_fermi_level": {"−1.5 to 0 eV": 0.45, "−0.3 to 0 eV": 0.51, "0 to 0.3 eV": 0.6, "0 to 1.5 eV": 0.68}, "shares_at_the_fermi_level_percent": {"La 5d": 56, "Pd 4d": 8, "La 4f": 6, "Zn 3d": 1, "the rest": 30}, "states_at_the_fermi_level_per_eV_per_atom_of_its_element": {"La 5d": 1.02, "La 4f": 0.1, "Pd 4d": 0.14, "Zn 3d": 0.008}}, "structure": {"cell": {"a": 10.3, "b": 4.208, "c": 7.407, "beta": 114.68}, "sites": [["La", "4i", 0.3597, 0, 0.2408], ["Pd", "4i", 0.3678, 0, 0.795], ["Zn", "2a", 0, 0, 0], ["Zn", "4i", 0.1402, 0, 0.4353]], "relaxed_in": "r²SCAN", "starting_structure": "a calculated one from the Alexandria database"}, "ground_state": {"method": "r²SCAN", "program": "our DFT code", "energy_above_hull_meV_per_atom": 31, "magnetic_order": "none"}, "notes_on_the_results": {"notes": ["Within 1.5 eV of the Fermi level the density of states, per eV and atom and averaged over about 0.1 eV, is highest (0.95) at the upper end of that range. Within 1.5 eV of the Fermi level it is lowest (0.34) at −1.00 eV."]}, "run_times": {"this_property": ["Our DFT code, r²SCAN single point with density of states (7 atoms, 9×9×9 k-mesh, 17×17×17 k-mesh for the density of states): 52 s on 16 vCPUs (AMD EPYC)."]}}